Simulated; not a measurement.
{"material": "amorphous SiO₂/largely crystalline HfO₂ with an oxide layer of 50% Ho and 50% Lu", "family": "dipole layers between amorphous silica and largely crystalline hafnia", "design": {"dopant": "Lu", "codopant": "Ho", "share": 50}, "added_cations_1e14_per_cm2": {"Ho": 3.63, "Lu": 3.63}, "method": "Learned potentials made this structure. NEP89 quenched the two films, and PET-MAD relaxed them, and then, with every mass set to 25 u, melted the middle of the stack at 5000 K, held it at 3200 K for 4.5 ps, cooled it to 1400 K in 9 ps and then to 100 K, and relaxed it. r²SCAN in our DFT code at 500 eV (PAW, Γ point, dipole correction) then relaxed it for up to 12 steps, towards 0.12 eV/Å. Atoms tagged 0 stayed where the potentials put them, and those tagged 2 moved as one body. The undoped stacks' and crystalline oxides' values were calculated beforehand in our DFT code, with the same PAW files. A threshold shift is the vacuum step of a blank, which is the same stack with a layer of HfO₂, less this stack's. The learned potential is poor for open 4f shells, so it melted Y in place of Ho, and only the DFT relaxation tells the two apart. There Ho is trivalent, with its 4f electrons held in the core, so their levels are left out of the gap.", "check_against_measurements": "This method missed its check: for six elements, differences between mean shifts were 0.32 V off, where 0.25 was allowed and predicting no change gives 0.44. That supports a large change's direction, and not its size. The other quantities are unchecked. No measured shift was compared for Ho. No measured shift was compared for Lu.", "limits": "There is no silicon channel, gate metal or fixed charge, and the layer was put at the interface by hand. The potentials have no explicit long-range electrostatics. PET-MAD's energies favour large dipoles more than r²SCAN's do, so it probably exaggerates differences between layers. The slab's free faces can set its gap. The melt's height is fixed by an assumed volume for each oxide, which the added thickness mostly repeats.", "note": "This is one small glass. Its step scatters from glass to glass by 0.6 to 1.2 V, depending on the layer, so only the mean of many is a prediction. A state's shares are as our DFT code divides it among the atoms, and another division would give other shares.", "caution": "Some of these results are doubtful; see the notes after them.", "zero_of_the_shifts": "The blank only adds HfO₂ to HfO₂, which should shift nothing, yet its vacuum step lies 0.26 ± 0.05 V from that of the stack with no layer, for an unknown cause. So the zero of these shifts is unsure by about that much, and those from the blank were mostly more negative than the measured ones. This layer's mean shift is negative from the blank and positive from the stack with no layer, so the calculation doesn't show which way it moves a threshold.", "threshold_shift_of_all_cells_V": {"mean": -0.219, "standard_error": 0.072, "cells": 128, "mean_from_the_stack_with_no_layer": 0.046}, "r2SCAN": {"vacuum_step_hafnia_less_silica_eV": -0.675, "slab_gap_eV": 3.876, "highest_filled_state_shares": {"Si": 0.0, "O": 0.96, "Hf": 0.04, "Lu": 0.0, "Ho": 0.0}, "lowest_empty_state_shares": {"Si": 0.01, "O": 0.54, "Hf": 0.21, "Lu": 0.07, "Ho": 0.17}, "threshold_shift_V": -0.718, "largest_force_left_eV_per_angstrom": 0.043, "dopants": {"Ho": {"effective_coordination_number": 4.86, "oxygen_bond_angstrom": 2.226, "share_of_its_oxygens_on_Si": 0.0, "share_of_its_oxygens_on_Hf": 0.94}, "Lu": {"effective_coordination_number": 5.47, "oxygen_bond_angstrom": 2.226, "share_of_its_oxygens_on_Si": 0.33, "share_of_its_oxygens_on_Hf": 0.67}}, "Si_O_Si_bridges": 45, "oxygens_on_one_Si": 6, "O_O_bonds": 0}, "structure_from_the_learned_potentials": {"cell_angstrom": [10.5, 10.5, 29.0], "elements": "Si O O O O O O O O O Si Si O Si O O O O O Si O O Si Si Si O O Si O O O O O Si Si Si Si O O O Si O Si O O Si O Si O O O O O O O Si Si O O Si O Si Si O O Si O O O O O Si Hf Hf O Hf Hf O O O Hf O Hf O O O O O O O O O O O Hf Hf O O O O O O O O O O O Hf O O O Hf O Hf Hf O Hf O O Hf O Hf Hf O O Hf O O Hf O O Hf Hf O Hf O O O Hf O Hf O O Hf O O O Lu Ho Lu O Ho O O O Lu Ho O O O Lu O O Ho", "tags": "01001000000011111010000110011010001111010101011010101011001001100001111011121212221222222221112211222112122112121211121212221112211121211112122111111111111111111111", "positions_angstrom": [[1.001, 0.464, 6.199], [2.566, 9.315, 11.775], [0.733, 9.462, 5.572], [10.414, 1.648, 5.858], [0.522, 7.628, 12.011], [9.079, 9.995, 8.536], [3.467, 5.588, 7.411], [7.79, 6.24, 5.211], [2.524, 7.428, 5.586], [0.857, 7.606, 7.524], [3.625, 1.691, 6.663], [9.263, 5.832, 5.794], [8.721, 1.588, 12.279], [4.585, 7.878, 10.406], [6.133, 2.166, 12.376], [7.557, 4.116, 12.151], [7.555, 6.736, 11.619], [1.061, 4.887, 7.761], [0.103, 10.201, 12.302], [0.24, 6.236, 8.154], [2.949, 3.075, 7.15], [9.174, 3.035, 7.891], [0.988, 7.881, 5.922], [8.192, 5.315, 11.236], [3.203, 5.28, 10.876], [4.939, 6.402, 5.263], [7.831, 2.153, 5.833], [10.221, 1.194, 11.775], [0.265, 6.35, 9.744], [4.55, 7.909, 7.343], [4.752, 1.06, 10.493], [6.599, 3.22, 7.891], [0.977, 0.293, 7.805], [2.572, 4.368, 8.024], [7.554, 2.534, 11.713], [0.039, 10.452, 9.078], [0.486, 6.171, 11.328], [7.462, 9.137, 10.491], [10.41, 6.859, 5.201], [7.5, 8.808, 13.306], [3.802, 6.824, 6.378], [7.65, 2.374, 10.111], [9.294, 2.764, 6.267], [8.1, 4.82, 9.678], [5.089, 1.95, 5.995], [7.047, 8.28, 11.852], [2.862, 4.319, 9.601], [7.906, 3.385, 8.868], [0.722, 2.236, 12.466], [3.947, 0.714, 7.896], [4.997, 0.003, 13.136], [9.305, 6.053, 7.418], [10.358, 1.188, 10.142], [6.349, 5.993, 7.373], [1.811, 5.339, 11.791], [4.808, 1.215, 12.095], [7.565, 9.588, 8.867], [6.233, 4.165, 5.436], [0.683, 9.24, 9.92], [6.339, 5.727, 5.766], [6.504, 0.295, 8.641], [4.906, 0.228, 9.109], [1.023, 9.098, 11.502], [2.498, 0.951, 5.751], [7.126, 8.416, 7.848], [6.422, 2.822, 6.304], [9.533, 4.225, 5.542], [9.705, 5.34, 11.829], [5.695, 7.006, 9.613], [3.642, 2.173, 12.646], [4.432, 9.242, 9.562], [5.906, 7.376, 8.078], [4.724, 0.288, 15.243], [8.828, 5.326, 19.414], [1.688, 3.778, 17.691], [8.802, 6.981, 23.37], [8.825, 8.489, 19.552], [1.798, 8.235, 21.786], [3.398, 9.35, 20.173], [1.802, 0.26, 21.98], [3.551, 9.647, 22.269], [5.301, 8.235, 21.788], [7.813, 9.113, 15.366], [0.054, 5.831, 23.793], [3.551, 3.024, 23.741], [8.801, 5.508, 21.984], [0.051, 8.271, 23.742], [5.3, 2.985, 21.784], [7.047, 3.023, 23.74], [7.051, 8.274, 23.745], [3.552, 0.584, 23.794], [4.075, 6.412, 13.854], [5.529, 3.676, 17.624], [7.095, 9.589, 20.132], [3.552, 4.396, 22.269], [0.051, 9.646, 22.272], [5.049, 1.172, 19.278], [7.522, 6.897, 19.47], [0.052, 3.023, 23.738], [7.05, 0.584, 23.799], [1.802, 2.986, 21.784], [8.202, 9.297, 17.761], [0.036, 9.422, 20.16], [3.552, 5.833, 23.796], [10.247, 6.972, 19.285], [8.8, 8.235, 21.788], [5.303, 0.26, 21.98], [1.814, 3.343, 19.651], [3.138, 6.828, 19.451], [5.3, 5.51, 21.981], [2.789, 3.724, 14.6], [7.051, 9.646, 22.274], [2.776, 0.092, 14.447], [1.803, 6.98, 23.368], [5.594, 3.068, 19.578], [6.207, 4.96, 14.955], [6.665, 10.476, 18.391], [8.8, 0.259, 21.985], [9.688, 9.215, 15.374], [5.302, 1.731, 23.368], [8.853, 4.8, 17.542], [8.801, 1.732, 23.369], [5.301, 6.981, 23.37], [7.05, 5.834, 23.794], [5.077, 9.284, 18.061], [5.183, 6.651, 15.474], [3.673, 1.045, 16.787], [0.052, 0.584, 23.795], [1.802, 1.733, 23.367], [1.981, 8.004, 14.808], [2.042, 1.482, 19.222], [1.628, 8.057, 19.6], [7.05, 4.397, 22.269], [3.727, 3.922, 19.964], [0.052, 4.397, 22.268], [7.249, 7.269, 15.834], [7.128, 4.262, 20.118], [5.205, 2.347, 15.114], [3.34, 0.125, 18.601], [1.804, 5.511, 21.978], [2.001, 1.951, 13.911], [3.547, 8.274, 23.739], [8.8, 2.985, 21.786], [6.795, 2.567, 16.401], [3.68, 5.756, 16.403], [4.485, 4.755, 11.609], [3.307, 6.9, 10.511], [4.865, 3.972, 13.475], [8.413, 5.433, 15.448], [3.581, 8.6, 13.437], [0.028, 4.264, 20.1], [5.068, 7.704, 19.65], [1.885, 9.246, 17.886], [5.353, 8.173, 11.834], [4.984, 8.743, 15.184], [2.062, 5.92, 14.882], [3.591, 3.488, 16.683], [0.837, 1.563, 15.506], [6.704, 0.37, 16.071], [8.391, 3.166, 15.502], [1.173, 9.703, 15.822], [0.101, 5.087, 15.253], [7.32, 1.9, 18.227], [10.423, 3.308, 16.479]]}, "structure_after_r2SCAN": {"cell_angstrom": [10.5, 10.5, 29.0], "elements": "Si O O O O O O O O O Si Si O Si O O O O O Si O O Si Si Si O O Si O O O O O Si Si Si Si O O O Si O Si O O Si O Si O O O O O O O Si Si O O Si O Si Si O O Si O O O O O Si Hf Hf O Hf Hf O O O Hf O Hf O O O O O O O O O O O Hf Hf O O O O O O O O O O O Hf O O O Hf O Hf Hf O Hf O O Hf O Hf Hf O O Hf O O Hf O O Hf Hf O Hf O O O Hf O Hf O O Hf O O O Lu Ho Lu O Ho O O O Lu Ho O O O Lu O O Ho", "tags": "01001000000011111010000110011010001111010101011010101011001001100001111011121212221222222221112211222112122112121211121212221112211121211112122111111111111111111111", "positions_angstrom": [[1.001, 0.464, 6.199], [2.569, 9.269, 11.734], [0.733, 9.462, 5.572], [10.414, 1.648, 5.858], [0.487, 7.623, 12.003], [9.079, 9.995, 8.536], [3.467, 5.588, 7.411], [7.79, 6.24, 5.211], [2.524, 7.428, 5.586], [0.857, 7.606, 7.524], [3.625, 1.691, 6.663], [9.263, 5.832, 5.794], [8.773, 1.621, 12.282], [4.59, 7.868, 10.389], [6.167, 2.156, 12.331], [7.562, 4.119, 12.133], [7.579, 6.738, 11.595], [1.061, 4.887, 7.761], [0.126, 10.205, 12.29], [0.24, 6.236, 8.154], [2.949, 3.075, 7.15], [9.174, 3.035, 7.891], [0.988, 7.881, 5.922], [8.201, 5.314, 11.218], [3.206, 5.284, 10.85], [4.939, 6.402, 5.263], [7.831, 2.153, 5.833], [10.262, 1.201, 11.762], [0.258, 6.352, 9.741], [4.55, 7.909, 7.343], [4.734, 1.085, 10.449], [6.599, 3.22, 7.891], [0.977, 0.293, 7.805], [2.572, 4.368, 8.024], [7.594, 2.538, 11.7], [0.04, 10.446, 9.078], [0.485, 6.165, 11.323], [7.465, 9.139, 10.478], [10.41, 6.859, 5.201], [7.522, 8.813, 13.269], [3.802, 6.824, 6.378], [7.684, 2.363, 10.101], [9.294, 2.764, 6.267], [8.1, 4.822, 9.663], [5.089, 1.95, 5.995], [7.059, 8.277, 11.832], [2.854, 4.304, 9.596], [7.906, 3.385, 8.868], [0.785, 2.238, 12.426], [3.947, 0.714, 7.896], [5.027, -0.011, 13.047], [9.305, 6.053, 7.418], [10.379, 1.189, 10.13], [6.349, 5.993, 7.373], [1.824, 5.348, 11.773], [4.838, 1.226, 12.043], [7.565, 9.588, 8.867], [6.233, 4.165, 5.436], [0.67, 9.224, 9.909], [6.339, 5.727, 5.766], [6.504, 0.295, 8.641], [4.91, 0.224, 9.096], [1.017, 9.081, 11.488], [2.498, 0.951, 5.751], [7.126, 8.416, 7.848], [6.422, 2.822, 6.304], [9.533, 4.225, 5.542], [9.714, 5.315, 11.817], [5.697, 6.989, 9.604], [3.684, 2.185, 12.606], [4.456, 9.237, 9.554], [5.906, 7.376, 8.078], [4.805, 0.272, 15.148], [8.907, 5.257, 19.29], [1.772, 3.75, 17.556], [8.902, 6.868, 23.203], [8.915, 8.414, 19.392], [1.898, 8.123, 21.619], [3.497, 9.254, 20.008], [1.901, 0.148, 21.814], [3.651, 9.535, 22.102], [5.4, 8.123, 21.621], [7.895, 9.085, 15.345], [0.154, 5.719, 23.627], [3.651, 2.912, 23.574], [8.901, 5.396, 21.817], [0.151, 8.158, 23.576], [5.399, 2.872, 21.617], [7.147, 2.911, 23.573], [7.15, 8.161, 23.578], [3.652, 0.472, 23.627], [4.13, 6.376, 13.813], [5.62, 3.639, 17.512], [7.184, 9.51, 19.974], [3.651, 4.283, 22.102], [0.151, 9.533, 22.105], [5.109, 1.077, 19.147], [7.61, 6.831, 19.313], [0.152, 2.91, 23.572], [7.15, 0.471, 23.632], [1.901, 2.873, 21.618], [8.266, 9.246, 17.601], [0.13, 9.333, 19.99], [3.652, 5.721, 23.63], [10.338, 6.897, 19.119], [8.9, 8.123, 21.621], [5.403, 0.147, 21.813], [1.897, 3.263, 19.505], [3.232, 6.749, 19.278], [5.4, 5.397, 21.814], [2.86, 3.718, 14.558], [7.15, 9.534, 22.107], [2.831, 0.08, 14.362], [1.902, 6.868, 23.201], [5.708, 2.968, 19.437], [6.293, 4.952, 14.862], [6.718, 10.417, 18.269], [8.9, 0.147, 21.818], [9.76, 9.216, 15.262], [5.402, 1.618, 23.201], [8.915, 4.75, 17.407], [8.901, 1.619, 23.202], [5.4, 6.868, 23.203], [7.149, 5.722, 23.627], [5.157, 9.207, 17.907], [5.288, 6.637, 15.404], [3.733, 1.019, 16.677], [0.152, 0.471, 23.628], [1.902, 1.62, 23.201], [2.021, 7.98, 14.732], [2.08, 1.406, 19.05], [1.716, 7.96, 19.444], [7.149, 4.284, 22.102], [3.82, 3.804, 19.783], [0.152, 4.284, 22.102], [7.348, 7.217, 15.751], [7.23, 4.18, 19.963], [5.268, 2.336, 15.037], [3.397, 0.061, 18.468], [1.904, 5.398, 21.811], [2.058, 1.948, 13.87], [3.647, 8.162, 23.573], [8.9, 2.872, 21.619], [6.877, 2.532, 16.301], [3.807, 5.72, 16.35], [4.506, 4.766, 11.555], [3.306, 6.895, 10.463], [4.902, 4.0, 13.429], [8.492, 5.385, 15.34], [3.624, 8.571, 13.388], [0.111, 4.183, 19.933], [5.138, 7.649, 19.494], [1.975, 9.178, 17.741], [5.367, 8.146, 11.813], [5.066, 8.725, 15.092], [2.145, 5.902, 14.896], [3.683, 3.461, 16.615], [0.883, 1.552, 15.445], [6.777, 0.357, 15.972], [8.465, 3.142, 15.398], [1.239, 9.707, 15.722], [0.178, 5.04, 15.178], [7.367, 1.856, 18.142], [10.485, 3.299, 16.403]]}, "notes_on_the_results": {"known_limit": "Where our DFT code holds a lanthanide's 4f shell in the core, it uses pslibrary's PAW files with an added f projector. That projector was set by agreement with VASP, so a repeat in VASP isn't wholly independent. "}, "run_times": ["melt and quench of 2 cells with the learned potential PET-MAD, 64 runs (164 atoms): 3,390 to 8,119 s each on 4 vCPUs (AMD EPYC).", "r²SCAN relaxation in our DFT code, 128 runs (164 atoms): 139 to 1,400 s each on 16 vCPUs (AMD EPYC, Intel Xeon).", "HSE06 single point in our DFT code, 4 runs (164 atoms): 642 to 1,086 s each on 16 vCPUs (AMD EPYC, Intel Xeon)."]}